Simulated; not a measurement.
{"formula": "Ag8TeSe6", "space_group": "Pmn2_1", "property": "effective masses", "method": {"name": "r²SCAN without spin–orbit coupling or phonons, as the bare bands' conductivity masses, averaged over each edge's carriers at 300 K", "program": "The DFT code and BoltzTraP2 26.3.1", "known_error": "Our tests don't cover masses that fail their checks, or that are from a gap under 0.1 eV."}, "notes": ["Carrier masses, by BoltzTraP2 on the DFT code's bands in r²SCAN without spin–orbit coupling, whose gap is 0.07 eV. They are averaged over the carriers in all of a band edge's valleys at 300 K, with one relaxation time. Below, k is in the reciprocal axes of the conventional cell. The figures in these notes are only a guide, and aren't given as values.", "The remaining notes are on the crystal's structure and ground state.", "r²SCAN puts Cu's and Ag's filled d levels too high, so such a compound's gap is typically 0.6 to 1.1 eV too narrow, and can close."], "caution": "Some of these results are doubtful; see the notes after them.", "structure": {"cell": {"a": 8.724, "b": 7.661, "c": 10.453}, "sites": [["Ag", "2a", 0, 0.0744, 0], ["Ag", "2a", 0, 0.2148, 0.4241], ["Ag", "4b", 0.2063, 0.0454, 0.215], ["Ag", "4b", 0.2221, 0.6698, 0.0964], ["Ag", "4b", 0.225, 0.5988, 0.8077], ["Te", "2a", 0, 0.7311, 0.4165], ["Se", "2a", 0, 0.3116, 0.1868], ["Se", "2a", 0, 0.4927, 0.5934], ["Se", "2a", 0, 0.7474, 0.9436], ["Se", "2a", 0, 0.9644, 0.5892], ["Se", "4b", 0.2001, 0.2374, 0.8386]], "relaxed_in": "r²SCAN", "starting_structure": "a calculated one from the Alexandria database"}, "values": {"electron_mass_mₑ": null, "hole_mass_mₑ": null}, "ground_state": {"method": "r²SCAN", "program": "dft", "energy_above_hull_meV_per_atom": 47, "magnetic_order": "none"}, "notes_on_the_results": {"notes": ["Electrons, whose edge lies at Γ: 0.18 mₑ along b, 0.24 along a and 0.24 along c, with a harmonic mean of 0.21. Their density-of-states mass, with all bands and valleys, is 0.21 mₑ. At the edge's own wavevector, the next band lies 0.72 eV higher. Among the states within 0.1 eV of the edge, that vertical distance falls to about 0.64 eV.", "Holes, whose edge lies at a point near k = (0.45, 0.03, 0.03): 0.14 mₑ along a, 2.80 along c and 13.8 along b, with a harmonic mean of 0.39. Their density-of-states mass, with all bands and valleys, is 2.59 mₑ. At the edge's own wavevector, the next band lies 0.09 eV lower. Among the states within 0.1 eV of the edge, that vertical distance falls to zero.", "With a gap under 0.1 eV the masses are unsure, since a slight error in the levels could close it, or change a light mass greatly."]}, "run_times": {"this_property": ["r²SCAN single point with band energies, 7 runs (30 atoms, 72 k-points): from 28 s (bands at 20 k-points) to 11 min (bands at 320 k-points) on 16 vCPUs, summing to 32 min.", "BoltzTraP2, band interpolation and Boltzmann transport (30 atoms, 3 bands, 581 irreducible k-points): 8 s on 4 vCPUs (AMD EPYC).", "Together these used 8.5 vCPU-hours."]}}